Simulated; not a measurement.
{"film": "amorphous InGaZnO₄", "defect": "none", "method": "Plane-wave PAW DFT in VASP 6.6.1, with the potentials In_d, Ga_d_GW, Zn, O and H, at 450 eV, in a periodic amorphous cell of about 72 metal atoms, made self-consistent at the one k-point (¼, ¼, ¼). Each run begins with a rough one in PBEsol, which in a charged cell gives a BRMIX warning, as it starts from neutral atoms. Every run is a single point at a structure that r²SCAN relaxed in our DFT code, in a cell that a learned potential had quenched. r²SCAN and LAK are meta-GGAs, and HSE06 is a screened hybrid. A shift is a core electron's binding energy, as XPS sees it, less its element's mean in the perfect cell. An initial-state shift has no hole, and is that of the depth of r²SCAN's 1s level, for the metals too. A shift with the hole comes from the cost in total energy of taking an electron from one atom's O 1s, In 3d, Ga 2p or Zn 2p shell and out of the cell, while the valence electrons relax, without spin, and the atoms and the other core electrons are held. That cost less the 1s level's depth is set against its mean over eight O, or two atoms of that metal, drawn at random from the perfect cell, and the difference is added to the initial-state shift. So a cell's drawn atoms of one element have the same mean shift in every method, and the methods' agreement on the metals is partly by construction. The crystals were relaxed in r²SCAN in VASP, and then run likewise. In, Ga and Zn count as bonded to O within 2.65, 2.35 and 2.5 Å, and to H within 2.45, 2.2 and 2.25, and H to O within 1.3.", "film's_making": "The film is modelled by 8 cubic, periodic and stoichiometric cells of 168 atoms, with no surface and no hydrogen of their own. A learned potential cooled each from a melt, at 10 K/ps from 1,900 to 700 K, at no pressure. r²SCAN relaxed the cells to zero pressure, though a cube keeps a shear stress of about 1 GPa, and aged them: it put a vacancy (neutral, and +2) or a proton at each O, or a hydride beside each metal atom, relaxed, undid that and relaxed again, and kept any form that was over 0.04 eV lower with no O–O or metal–metal bond. A wider search can still find lower ones. A sputtered or ALD film isn't made so, and its structure may differ.", "known_errors": "An initial-state shift can have the wrong sign beside a defect: in our first 450 or so defects, r²SCAN's hole added 0.4 to 1.0 eV at a hydroxyl, and took 0.3 to 1.0 eV from a metal with trapped electrons, 0.2 ± 0.1 from a hydride's metal and 0.1 ± 0.2 from an O beside a vacancy. Beside a charged defect that was alone, with no free carriers, the shifts would be roughly 0.2 eV higher for each positive charge and lower for each negative one, which can be 100% of them, and that isn't added. The few drawn atoms leave the zero of the shifts with a hole unsure by about 0.04 eV, or 8% of a shift of 0.5 eV. In five defects' cells, a cutoff of 600 eV or four k-points moved r²SCAN's shifts by at most 0.01 eV, or 2% of their mean size. Between gases, such shifts were within about 5% of those of PySCF with all electrons, though each metal had only two or three gases. No larger cell was tried, and no second code has repeated a film.", "lab_check": "Against hydroxyls' measured O 1s shifts in eight crystalline hydroxides and oxyhydroxides, r²SCAN's were 14% (0.16 eV) off on average, mostly too small, which passes our bar of 25%. LAK's and HSE06's were 12% off. In amorphous InGaZnO₄, ZnGa₂O₄ and ZnAl₂O₄, seven separations of O 1s from a metal's line, less the same in that metal's own oxide, were 92% (0.23 eV) off in r²SCAN, which misses that bar, though the sources themselves scatter by 0.1 to 0.3 eV. The shifts of metal–metal bonds in GaSe and InSe had the right sign and were 33% too small, but are too few for a test. No shift at a vacancy or a hydride was checked.", "series": "XPS shifts: perfect cells of amorphous InGaZnO₄", "cell": {"name": "cell 3", "atoms": "In24 Ga24 Zn24 O96", "side_Å": 12.92, "film's_density_g/cm³": 5.84}, "atoms": [{"line": "In 3d of atom 6", "neighbours": "O at 2.07, 2.07, 2.08, 2.19 and 2.37 Å; nearest metal In at 3.21 Å", "initial-state_shift_in_r²SCAN_eV": -0.23, "shift_with_the_hole_eV": {"r²SCAN": -0.22, "LAK": -0.23, "HSE06": -0.22}}, {"line": "In 3d of atom 14", "neighbours": "O at 2.05, 2.09, 2.12, 2.12 and 2.23 Å; nearest metal Zn at 2.97 Å", "initial-state_shift_in_r²SCAN_eV": -0.03, "shift_with_the_hole_eV": {"r²SCAN": -0.05, "LAK": -0.04, "HSE06": -0.05}}, {"line": "Ga 2p of atom 25", "neighbours": "O at 1.82, 1.84, 1.86 and 1.92 Å; nearest metal Ga at 2.82 Å", "initial-state_shift_in_r²SCAN_eV": -0.26, "shift_with_the_hole_eV": {"r²SCAN": -0.27, "LAK": -0.28, "HSE06": -0.27}}, {"line": "Ga 2p of atom 43", "neighbours": "O at 1.83, 1.86, 1.87, 2.04 and 2.06 Å; nearest metal Ga at 2.82 Å", "initial-state_shift_in_r²SCAN_eV": -0.25, "shift_with_the_hole_eV": {"r²SCAN": -0.24, "LAK": -0.23, "HSE06": -0.24}}, {"line": "Zn 2p of atom 51", "neighbours": "O at 1.92, 1.94, 1.97 and 2.01 Å; nearest metal Zn at 2.72 Å", "initial-state_shift_in_r²SCAN_eV": 0.21, "shift_with_the_hole_eV": {"r²SCAN": 0.21, "LAK": 0.21, "HSE06": 0.22}}, {"line": "Zn 2p of atom 53", "neighbours": "O at 1.91, 1.93, 1.96 and 2.03 Å; nearest metal Ga at 2.92 Å", "initial-state_shift_in_r²SCAN_eV": -0.41, "shift_with_the_hole_eV": {"r²SCAN": -0.41, "LAK": -0.41, "HSE06": -0.42}}, {"line": "O 1s of atom 76", "neighbours_(and_how_many_O_each_metal_has)": "Ga at 1.90 Å (4 O), Zn at 2.05 Å (4 O), In at 2.16 Å (5 O), In at 2.30 Å (6 O)", "initial-state_shift_in_r²SCAN_eV": 0.4, "shift_with_the_hole_eV": {"r²SCAN": 0.28, "LAK": 0.29, "HSE06": 0.29}}, {"line": "O 1s of atom 82", "neighbours_(and_how_many_O_each_metal_has)": "Ga at 1.81 Å (4 O), Ga at 1.82 Å (4 O), Zn at 1.96 Å (4 O)", "initial-state_shift_in_r²SCAN_eV": -0.05, "shift_with_the_hole_eV": {"r²SCAN": 0.29, "LAK": 0.28, "HSE06": 0.29}}, {"line": "O 1s of atom 85", "neighbours_(and_how_many_O_each_metal_has)": "Ga at 1.83 Å (4 O), Zn at 1.98 Å (5 O), In at 2.04 Å (5 O)", "initial-state_shift_in_r²SCAN_eV": -0.04, "shift_with_the_hole_eV": {"r²SCAN": -0.02, "LAK": -0.02, "HSE06": 0.0}}, {"line": "O 1s of atom 109", "neighbours_(and_how_many_O_each_metal_has)": "Zn at 1.90 Å (4 O), Zn at 1.97 Å (5 O), In at 2.11 Å (6 O), Zn at 2.26 Å (5 O)", "initial-state_shift_in_r²SCAN_eV": -0.65, "shift_with_the_hole_eV": {"r²SCAN": -0.75, "LAK": -0.78, "HSE06": -0.81}}, {"line": "O 1s of atom 131", "neighbours_(and_how_many_O_each_metal_has)": "Ga at 1.87 Å (5 O), Ga at 1.91 Å (4 O), In at 2.19 Å (5 O), In at 2.38 Å (6 O)", "initial-state_shift_in_r²SCAN_eV": 0.6, "shift_with_the_hole_eV": {"r²SCAN": 0.64, "LAK": 0.65, "HSE06": 0.69}}, {"line": "O 1s of atom 132", "neighbours_(and_how_many_O_each_metal_has)": "Zn at 1.89 Å (4 O), In at 2.14 Å (6 O), Zn at 2.20 Å (5 O), In at 2.21 Å (6 O)", "initial-state_shift_in_r²SCAN_eV": -0.51, "shift_with_the_hole_eV": {"r²SCAN": -0.68, "LAK": -0.7, "HSE06": -0.7}}, {"line": "O 1s of atom 138", "neighbours_(and_how_many_O_each_metal_has)": "Ga at 1.86 Å (4 O), Ga at 1.92 Å (5 O), Zn at 2.20 Å (5 O), In at 2.22 Å (6 O)", "initial-state_shift_in_r²SCAN_eV": 0.31, "shift_with_the_hole_eV": {"r²SCAN": 0.37, "LAK": 0.38, "HSE06": 0.38}}, {"line": "O 1s of atom 141", "neighbours_(and_how_many_O_each_metal_has)": "Ga at 1.85 Å (4 O), Zn at 1.97 Å (5 O), In at 2.12 Å (5 O)", "initial-state_shift_in_r²SCAN_eV": 0.03, "shift_with_the_hole_eV": {"r²SCAN": -0.04, "LAK": -0.01, "HSE06": -0.04}}], "initial-state_shifts_of_all_its_atoms_in_r²SCAN_eV": {"In": {"atoms": 24, "standard_deviation": 0.21, "least": -0.5, "most": 0.42, "mean_by_neighbours,_where_three_or_more_have_them": {"the 12 with 5 O": 0.07, "the 12 with 6 O": -0.07}}, "Ga": {"atoms": 24, "standard_deviation": 0.23, "least": -0.41, "most": 0.47, "mean_by_neighbours,_where_three_or_more_have_them": {"the 20 with 4 O": 0.01, "the 4 with 5 O": -0.06}}, "Zn": {"atoms": 24, "standard_deviation": 0.24, "least": -0.54, "most": 0.46, "mean_by_neighbours,_where_three_or_more_have_them": {"the 14 with 4 O": 0.03, "the 9 with 5 O": -0.07}}, "O": {"atoms": 96, "standard_deviation": 0.35, "least": -0.73, "most": 1.0, "mean_by_neighbours,_where_three_or_more_have_them": {"the 4 with Ga2Zn": -0.03, "the 3 with Ga3": 0.36, "the 4 with GaZn2": -0.1, "the 10 with In2Ga": -0.29, "the 8 with In2GaZn": 0.19, "the 3 with In2Zn": -0.23, "the 5 with In2Zn2": -0.22, "the 8 with In3Zn": 0.07, "the 11 with InGa2": 0.09, "the 4 with InGa2Zn": 0.1, "the 11 with InGaZn": -0.18, "the 14 with InGaZn2": 0.17}}}, "mean_binding_energy_of_O_1s_less_a_metal_line's,_less_the_same_in_its_crystalline_oxide_eV": {"In 3d, against In₂O₃": {"r²SCAN": 0.13, "LAK": 0.15, "HSE06": 0.11}, "Ga 2p, against β-Ga₂O₃": {"r²SCAN": -0.26, "LAK": -0.24, "HSE06": -0.26}, "Zn 2p, against ZnO": {"r²SCAN": -0.33, "LAK": -0.27, "HSE06": -0.29}}, "mean_seconds_for_one_hole_on_16_vCPUs,_with_the_last_two_starting_from_r²SCAN's_orbitals": {"the start in PBEsol": 307, "r²SCAN": 483, "LAK": 624, "HSE06": 2937}, "run_times": ["r²SCAN ground state, with core levels and field gradients, in VASP (168 atoms): 440 s on 16 vCPUs (AMD EPYC).", "single points with a core hole in r²SCAN, then LAK, then HSE06, in VASP, 14 runs (168 atoms): 2,819 to 5,284 s each on 16 vCPUs (AMD EPYC).", "LAK ground state, with core levels and field gradients, in VASP (168 atoms): 636 s on 16 vCPUs (Intel Xeon).", "HSE06 ground state, with core levels and field gradients, in VASP (168 atoms): 4,514 s on 16 vCPUs (AMD EPYC)."]}